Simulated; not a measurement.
{"formula": "Sr2Mg2As3", "space_group": "C2/m", "property": "Seebeck coefficient against doping and temperature", "of": {"carriers": "holes"}, "method": {"name": "Boltzmann equation at a constant relaxation time, on r²SCAN's bands with spin–orbit coupling and without rVV10", "program": "The DFT code and BoltzTraP2 26.3.1", "known_error": "In our tests on 18 doped crystals with gaps under 1 eV in r²SCAN, it missed 76 measured coefficients by 24 μV/K in the median, and nine in ten by under 100. Our checks add no k-points between the lines that a note describes, so a value can occasionally be off by several times what they show, above all where many bands cross near an edge, as in a supercell."}, "notes": ["Each mass is that of one parabolic band with as many holes and the same conductivity or Seebeck coefficient. Those are of the holes alone, and count the undoped crystal's own among them.", "While one sign of carrier conducts, the coefficient depends on how the relaxation time changes with energy, and not on its length. The second set of values has scattering in proportion to the density of states, which in doped crystals missed measurements by more, nearly always falling short, and sometimes had the wrong sign.", "The highest power factor is sought among the dopings of 10¹⁷ to 10²¹ per cm³ that give the coefficient the carriers' own sign, and leave the Fermi level within 0.5 eV of the gap.", "Doping only moves the Fermi level in the static crystal's bands, which is crude at 10²¹ per cm³. Phonon drag and polarons are left out, and whether the crystal can be so doped or so heated isn't calculated."], "caution": "Some of these results are doubtful; see the notes after them.", "structure": {"cell": {"a": 16.411, "b": 4.413, "c": 12.309, "beta": 126.12}, "sites": [["Sr", "4i", 0.1134, 0, 0.4629], ["Sr", "4i", 0.2304, 0, 0.8311], ["Mg", "4i", 0.0878, 0, 0.156], ["Mg", "4i", 0.4595, 0, 0.1829], ["As", "4i", 0.1172, 0, 0.9654], ["As", "4i", 0.3463, 0, 0.6953], ["As", "4i", 0.4256, 0, 0.3782]], "relaxed_in": "r²SCAN+rVV10", "starting_structure": "a calculated one, made by putting other elements into a structure from the Materials Project or the Crystallography Open Database and relaxing it with the learned potential PET-OMat"}, "values": {"net_doping_per_cm3": [1e+18, 1e+19, 1e+20, 1e+21], "seebeck_coefficient_microvolt_per_K": {"300 K": [495, 299, 126, 8], "600 K": [563, 382, 190, 22], "900 K": [181, 388, 224, 44]}, "seebeck_coefficient_with_scattering_by_density_of_states_microvolt_per_K": {"300 K": [442, 248, 84, 16], "600 K": [522, 338, 155, 21], "900 K": [216, 363, 198, 27]}, "seebeck_coefficient_by_axis_microvolt_per_K": {"best conducting": {"300 K": [497, 301, 129, 11], "600 K": [574, 387, 196, 24], "900 K": [290, 404, 230, 39]}, "second": {"300 K": [485, 290, 117, -26], "600 K": [530, 362, 169, -20], "900 K": [-144, 323, 196, 16]}, "third": {"300 K": [502, 304, 110, -25], "600 K": [489, 356, 156, 111], "900 K": [108, 296, 206, 221]}}, "conductivity_over_relaxation_time_1e18_per_ohm_m_s": {"300 K": [0.048, 0.47, 4.3, 24], "600 K": [0.042, 0.41, 3.9, 23], "900 K": [0.13, 0.38, 3.4, 22]}, "conductivity_over_relaxation_time_by_axis_1e18_per_ohm_m_s": {"best conducting": {"300 K": [0.11, 1.1, 10, 67], "600 K": [0.099, 0.97, 9.3, 63], "900 K": [0.29, 0.92, 8.5, 58]}, "second": {"300 K": [0.026, 0.25, 2.2, 5.3], "600 K": [0.02, 0.2, 1.8, 5.3], "900 K": [0.091, 0.17, 1.4, 5.4]}, "third": {"300 K": [0.0066, 0.066, 0.59, 0.76], "600 K": [0.0056, 0.052, 0.45, 1.2], "900 K": [0.022, 0.046, 0.36, 2.3]}}, "undoped_seebeck_coefficient_microvolt_per_K": {"300 K": -11, "600 K": 34, "900 K": 71}, "undoped_seebeck_coefficient_with_scattering_by_density_of_states_microvolt_per_K": {"300 K": 151, "600 K": 100, "900 K": 121}, "undoped_seebeck_coefficient_by_axis_microvolt_per_K": {"best conducting": {"300 K": 338, "600 K": 220, "900 K": 198}, "second": {"300 K": -803, "600 K": -398, "900 K": -255}, "third": {"300 K": 329, "600 K": 119, "900 K": 54}}, "undoped_conductivity_over_relaxation_time_1e18_per_ohm_m_s": {"300 K": 3.7e-06, "600 K": 0.0083, "900 K": 0.12}, "undoped_conductivity_over_relaxation_time_by_axis_1e18_per_ohm_m_s": {"best conducting": {"300 K": 6.9e-06, "600 K": 0.016, "900 K": 0.26}, "second": {"300 K": 3.4e-06, "600 K": 0.0072, "900 K": 0.099}, "third": {"300 K": 8.7e-07, "600 K": 0.0015, "900 K": 0.02}}, "undoped_carriers_of_each_sign_per_cm3": {"300 K": 39000000000000.0, "600 K": 1.1e+17, "900 K": 2e+18}, "fermi_level_below_the_valence_band_top_eV": {"300 K": [-0.09, -0.02, 0.06, 0.32], "600 K": [-0.23, -0.11, 0.03, 0.32], "900 K": [-0.32, -0.21, -0.02, 0.32]}, "conductivity_mass_in_electron_masses": {"300 K": [0.59, 0.6, 0.65, 1.2], "600 K": [0.69, 0.69, 0.73, 1.2], "900 K": [0.79, 0.79, 0.82, 1.3]}, "seebeck_mass_in_electron_masses": {"300 K": [1.0, 1.0, 1.0, null], "600 K": [0.97, 0.97, 0.95, 0.37], "900 K": [0.88, 0.88, 0.85, 0.49]}, "highest_power_factor_over_relaxation_time_1e10_W_per_m_K2_s": {"300 K": 7.0, "600 K": 14, "900 K": 18}, "doping_at_that_power_factor_per_cm3": {"300 K": 8e+19, "600 K": 1e+20, "900 K": 2e+20}, "seebeck_coefficient_at_that_power_factor_microvolt_per_K": {"300 K": 144, "600 K": 169, "900 K": 180}, "gap_of_these_bands_eV": 0.7}, "ground_state": {"method": "r²SCAN+rVV10", "program": "dft", "energy_above_hull_meV_per_atom": 26, "magnetic_order": "none"}, "notes_on_the_results": {"notes": ["The undoped crystal's own electrons and holes change the coefficient by 10 μV/K or more up to 10¹⁸ per cm³ at 600 K and up to 10¹⁹ at 900 K, and the second set's often at heavier doping and lower temperature too. Those values hang on the gap, and on giving electrons and holes the same relaxation time. r²SCAN usually makes a gap too narrow. HSE06 gives these bands a gap of 1.00 eV.", "The bands have a gap of 0.70 eV, against a gap of 0.70 eV without spin–orbit coupling.", "Within 0.3 eV of their top, the valence bands have maxima at the zone-boundary point k = (1, 0, 0) (one valley). Here k is in the reciprocal axes of the conventional cell. Valleys with a barrier of under 15 meV between them count as one. Where two bands cross, the interpolation can make the crossing look like a valley.", "The sums count the calculated bands' states within 1.2 eV of the band edges, with BoltzTraP2's limit on the Fermi function's argument (fd._FD_XMAX) set to 60. For the second set, our script finds the mean squared velocity at each energy in bins of 0.005 meV, on up to eight randomly shifted k-meshes.", "BoltzTraP2 interpolated the bands from 519 k-points that symmetry leaves distinct, and misses further points near the edges by about 1 meV. The crystal's lattice planes lie up to 9.9 Å apart, so each k-point near a band edge was put on a line of 12 across the zone, at right angles to those planes. As a check, the sums were repeated with lines of half as many, and with a Fourier series that is smoother from one line to the next, each time with other random shifts. That changes the given tables of Seebeck coefficients and conductivities by 1% or less, with a coefficient's size taken as at least 86 μV/K and at most 500. A Seebeck mass is also null where the coefficient is under 10 μV/K in size.", "The undoped values hang on the gap, and the coefficient above all on the assumption that electrons and holes have the same relaxation time. At 300 K the two sets disagree even in its sign, so the bands alone don't settle it. At 300 K they hold only for a perfect crystal, since a real one's defects can outnumber so few carriers.", "The values without an axis are for grains of all orientations side by side. In so low a symmetry the axes are the conductivity's principal ones, which are found anew at each doping and temperature. It can conduct under 5% as well along the third as it does at best, so the coefficient there is of little use, and a few carriers of the other sign can set it.", "The remaining notes are on the crystal's structure and ground state.", "At its size, the gap in r²SCAN+rVV10 is typically 20 to 40% too narrow, by our tests, and can be under half the real one."]}, "run_times": {"this_property": ["r²SCAN single point (14 atoms, 30 k-points): 12 s on 4 vCPUs (AMD EPYC).", "r²SCAN single point (14 atoms, 120 k-points): 9 s on 16 vCPUs (AMD EPYC).", "r²SCAN single point with band energies, 2 runs (14 atoms, 81 k-points): 18 s (bands at 65 k-points) and 25 s (bands at 139 k-points) on 16 vCPUs (AMD EPYC).", "r²SCAN single point with band energies (14 atoms, 81 k-points, bands at 11 k-points): 21 s on 4 vCPUs (AMD EPYC).", "r²SCAN+SOC single point with band energies, 3 runs (14 atoms, 81 k-points): from 26 s (bands at 36 k-points) to 48 s (bands at 133 k-points) on 16 vCPUs (AMD EPYC), summing to 1.8 min.", "r²SCAN+SOC single point with band energies, 2 runs (14 atoms, 81 k-points): 3.7 min (bands at 151 k-points) and 4.8 min (bands at 152 k-points) on 16 vCPUs (Intel Xeon).", "BoltzTraP2, band interpolation and Boltzmann transport, 3 runs (14 atoms, 8 bands): from 11 s (438 irreducible k-points) to 18 s (519 irreducible k-points) on 4 vCPUs (AMD EPYC), summing to 42 s.", "BoltzTraP2, band interpolation and search for valleys (14 atoms, 8 bands, 222 irreducible k-points): 3 s on 4 vCPUs (AMD EPYC).", "Together these used 3.1 vCPU-hours."]}}